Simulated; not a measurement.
{"formula": "CaAuGaAl", "space_group": "Amm2", "property": "Bader charges", "method": {"name": "r²SCAN, with Bader's analysis of the density", "program": "our DFT code", "known_error": "In our tests on over 100 crystals, our DFT code's and VASP's mean charges of an element differed by 0.01 e in the median, and by about 0.3 e at most, in perchlorates, where our DFT code's match a calculation with all the electrons."}, "notes": ["Sites are numbered by element in the order of the structure's list, and are given only where an element's atoms differ by 0.05 e or more.", "A Bader charge is not an oxidation state: in a salt it's usually smaller, and in an alloy it also counts how the atoms share the space.", "Our own script averages the atoms' charges, and gives any maximum of the density on a bond between two like atoms of a non-metal or metalloid to those atoms.", "Electrons between the atoms, as in an electride, count as an atom's unless the density has a maximum there.", "The values leave out spin–orbit coupling."], "structure": {"cell": {"a": 6.902, "b": 4.423, "c": 10.334}, "sites": [["Ca", "2a", 0, 0, 0], ["Ca", "2b", 0.5, 0, 0.159], ["Au", "2a", 0, 0, 0.2843], ["Au", "2b", 0.5, 0, 0.8672], ["Ga", "4c", 0.306, 0, 0.4541], ["Al", "4c", 0.1942, 0, 0.7178]], "relaxed_in": "r²SCAN", "starting_structure": "a calculated one from the Open Quantum Materials Database"}, "values": {"mean_charges_e": {"Ca": 1.37, "Au": -2.22, "Ga": -0.25, "Al": 1.1}, "charges_of_unlike_sites_e": {"Au1": -2.49, "Au2": -1.95}, "mean_basin_volumes_Å3": {"Ca": 13.5, "Au": 31.3, "Ga": 21.0, "Al": 13.1}}, "ground_state": {"method": "r²SCAN", "program": "our DFT code", "energy_above_hull_meV_per_atom": 53, "magnetic_order": "none"}, "run_times": {"this_property": ["Our DFT code, r²SCAN single point with Bader charges (8 atoms, 576 k-points): 40 s on 4 vCPUs (Intel Xeon)."]}}